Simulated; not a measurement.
{"formula": "MoSeS", "space_group": "R3m", "property": "one free layer's structure and bands, and the energy to peel it off the crystal", "method": {"name": "r²SCAN+rVV10", "program": "dft", "known_error": "In our tests its exfoliation energies lay within the wide scatter of measurements for three crystals and 35% under the one measurement for a fourth, the gaps of 11 monolayers were on average a fifth narrower than tunnelling spectra give on a substrate (which itself narrows them), and the ionisation energies of three dichalcogenides were within 0.15 eV of the usual values on a substrate, so that with the narrow gaps their affinities came out 0.4 to 0.6 eV too large, while wide-gap BN's ionisation energy was 1.5 eV too small."}, "notes": ["A layer's two faces differ, and the crystal's layers all point one way, so the free layer's energy includes that of the field across it, which the crystal lacks.", "The layer is polar, so its ionisation energies and affinities are for its lower face and then its upper one, by the heights in its structure.", "The layer's values leave out spin–orbit coupling.", "The shortest contact between the crystal's layers is Se–S.", "The layer was relaxed with about 14 Å of vacuum between its images, keeping its symmetry, and wasn't tested for distortions or unstable vibrations. Its cell is converged to about 0.3% by its stress, with any steps made between relaxations in fixed cells.", "The space group and the ground state are the bulk crystal's, as are the sizes of the errors in the later notes, though their warnings about the method hold for the layer too."], "caution": "Some of these results are doubtful; see the notes after them.", "structure": {"free_layer": {"layer_group_in_its_standard_setting": "p3m1", "cell": {"a": 3.24, "b": 3.24, "gamma": 120.0}, "columns": ["element", "x", "y", "height_Å"], "atoms": [["Mo", 0.0, 0.0, -0.084], ["Se", 0.3333, 0.6667, 1.605], ["S", 0.3333, 0.6667, -1.605]], "relaxed_in": "r²SCAN+rVV10"}, "bulk_crystal": {"cell": {"a": 3.24, "c": 19.014}, "sites": [["Mo", "3a", 0, 0, 0], ["Se", "3a", 0, 0, 0.4223], ["S", "3a", 0, 0, 0.2534]], "relaxed_in": "r²SCAN+rVV10", "starting_structure": "a calculated one from the Open Quantum Materials Database"}}, "values": {"exfoliation_energy_meV_per_Å2": 24.1, "exfoliation_energy_meV_per_atom": 73, "layer_band_gap_eV": 1.64, "layer_gap_is_direct": null, "layer_least_direct_gap_eV": 1.68, "layer_least_direct_gap_at": "K", "layer_ionisation_energy_eV": [6.24, 5.5], "layer_electron_affinity_eV": [4.6, 3.86], "layer_step_in_vacuum_level_eV": 0.74, "layer_magnetic_order": "none", "layer_thickness_between_outermost_nuclei_Å": 3.21, "layer_strain_when_freed_percent": 0.0, "layer_spacing_in_the_crystal_Å": 6.34, "shortest_contact_between_layers_Å": 3.64}, "ground_state": {"method": "r²SCAN+rVV10", "program": "dft", "energy_above_hull_meV_per_atom": 7, "magnetic_order": "none"}, "notes_on_the_results": {"notes": ["The layer's gap comes out indirect, with its valence top at Γ and its conduction bottom at K, but by under 0.1 eV, too little for the method to settle.", "The layer's gap in HSE06 isn't given, since that is set up only for a layer with a gap of its own whose two faces' vacuum levels differ by under 0.5 eV.", "The remaining notes are on the crystal's structure and ground state.", "At its size, the gap in r²SCAN+rVV10 is typically 20 to 40% too narrow, by our tests, and can be under half the real one."]}, "run_times": {"this_property": ["r²SCAN+rVV10 single point, 6 runs (3 atoms): from 4 s (49 k-points, cell with vacuum) to 12 s (600 k-points) on 4 vCPUs (AMD EPYC), summing to 47 s.", "r²SCAN+rVV10 relaxation in a fixed cell, 2 runs (3 atoms, 100 k-points, cell with vacuum, 4 steps): 8 s each on 4 vCPUs (AMD EPYC).", "r²SCAN+rVV10 single point with band energies, 2 runs (3 atoms, 49 k-points, cell with vacuum): 6 s (bands at 16 k-points) and 8 s (bands at 72 k-points) on 4 vCPUs (AMD EPYC).", "Together these used 5.1 vCPU-minutes."]}}